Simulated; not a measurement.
{"series": "Core levels after a step on several surfaces: first NMe₂ is adsorbed alone; and in this step it breaks at its N–C bond", "what_changes": "the surface", "about": "These values are gathered from the members' own records, and the series may have further members that aren't given here. A pair of members is compared in the methods that have both. The methods disagree on it if two put it in opposite orders, each by more than any stated margin, and it's otherwise too close to tell if one is within that margin. Signs are counted likewise. A percentage is null where the mean size is within the margin. Agreement between methods doesn't show that they're right.", "quantities": [{"quantity": "N 1s binding energy from the Fermi level, in eV", "methods_and_checks": ["Plane-wave PAW DFT in VASP 6.6.1, as the difference of total energies with and without a core hole, corrected on a surface for the hole's periodic images. Each functional takes the same structure, which r²SCAN+rVV10 in our DFT code relaxed, mostly from a learned potential's proposal. Each element's binding energies are tied to one measured line, so the functionals' agreement on their size shows little, and it's their changes between members that test them. The runs have a frozen core, and on our test molecules r²SCAN's 2p shifts of Al, Si, P and S were on average 6 to 7% larger than all-electron PySCF's, by up to 0.6 eV, and some metals' were off by as large a share or more. A small shift whose initial- and final-state parts nearly cancel can be off by a larger one. A member with unlike atoms of an element gives the sort that its note names. Unless the quantity names an element, that atom can be of another element from one member to the next, as the one that binds comes first. Outside metals each face has its own zero, its vacuum level, so a change of binding energy between faces includes that of their potentials, and spectra wouldn't show it as it stands. Members can differ in their site and coverage, and their own records have the known errors."], "members": [{"member": "bare Co(0001)", "note": "1s of N in CH3N, bonded to C, and to 3 Co of the surface; its sort is unchecked against measurements", "r²SCAN": 396.9, "RPBE": 397.06, "PBEsol": 397.31}, {"member": "bare Cu(111)", "note": "1s of N in CH3N, bonded to C, and to 3 Cu of the surface; its sort is unchecked against measurements", "r²SCAN": 396.44, "RPBE": 396.58, "PBEsol": 396.82}, {"member": "bare Ir(111)", "note": "1s of N in CH3N, bonded to C, and to 3 Ir of the surface; its sort is unchecked against measurements", "r²SCAN": 398.17, "RPBE": 398.28, "PBEsol": 398.49}, {"member": "bare Mo(110)", "note": "1s of N in CH3N, bonded to C, and to 3 Mo of the surface; its sort is unchecked against measurements", "r²SCAN": 397.3, "RPBE": 397.39, "PBEsol": 397.59}, {"member": "bare Rh(111)", "note": "1s of N in CH3N, bonded to C, and to 3 Rh of the surface; its sort is unchecked against measurements", "r²SCAN": 397.99, "RPBE": 398.09, "PBEsol": 398.32}, {"member": "bare Ru(0001)", "note": "1s of N in CH3N, bonded to C, and to 3 Ru of the surface; its sort is unchecked against measurements", "r²SCAN": 397.76, "RPBE": 397.86, "PBEsol": 398.08}, {"member": "bare W(110)", "note": "1s of N in CH3N, bonded to C, and to 3 W of the surface; its sort is unchecked against measurements", "r²SCAN": 397.48, "RPBE": 397.58, "PBEsol": 397.76}], "agreement": {"margin": 0.1, "all methods": {"on_each_member's_sign": {"agree": 7, "disagree": 0}, "on_each_pair's_order": {"agree": 21, "disagree": 0}}, "RPBE against r²SCAN": {"on_each_member's_sign": {"agree": 7, "disagree": 0}, "on_each_pair's_order": {"agree": 21, "disagree": 0}, "mean_difference": 0.114, "mean_absolute_difference_as_percent_of_the_mean_size": 0.0, "mean_absolute_difference_in_changes_between_members_as_percent_of_their_mean_size": 3.8}, "PBEsol against r²SCAN": {"on_each_member's_sign": {"agree": 7, "disagree": 0}, "on_each_pair's_order": {"agree": 21, "disagree": 0}, "mean_difference": 0.333, "mean_absolute_difference_as_percent_of_the_mean_size": 0.1, "mean_absolute_difference_in_changes_between_members_as_percent_of_their_mean_size": 7.4}}}, {"quantity": "C 1s binding energy from the Fermi level, in eV", "methods_and_checks": ["Plane-wave PAW DFT in VASP 6.6.1, as the difference of total energies with and without a core hole, corrected on a surface for the hole's periodic images. Each functional takes the same structure, which r²SCAN+rVV10 in our DFT code relaxed, mostly from a learned potential's proposal. Each element's binding energies are tied to one measured line, so the functionals' agreement on their size shows little, and it's their changes between members that test them. The runs have a frozen core, and on our test molecules r²SCAN's 2p shifts of Al, Si, P and S were on average 6 to 7% larger than all-electron PySCF's, by up to 0.6 eV, and some metals' were off by as large a share or more. A small shift whose initial- and final-state parts nearly cancel can be off by a larger one. A member with unlike atoms of an element gives the sort that its note names. Unless the quantity names an element, that atom can be of another element from one member to the next, as the one that binds comes first. Outside metals each face has its own zero, its vacuum level, so a change of binding energy between faces includes that of their potentials, and spectra wouldn't show it as it stands. Members can differ in their site and coverage, and their own records have the known errors."], "members": [{"member": "bare Co(0001)", "note": "1s of C in CH3, bonded to 3 H, and to 3 Co of the surface; its sort is unchecked against measurements", "r²SCAN": 283.8, "RPBE": 283.91, "PBEsol": 283.96}, {"member": "bare Cu(111)", "note": "1s of C in CH3, bonded to 3 H, and to 3 Cu of the surface; its sort is unchecked against measurements", "r²SCAN": 283.68, "RPBE": 283.78, "PBEsol": 283.83}, {"member": "bare Ir(111)", "note": "1s of C in CH3, bonded to 3 H, and to Ir of the surface; its sort is unchecked against measurements", "r²SCAN": 282.71, "RPBE": 282.83, "PBEsol": 282.84}, {"member": "bare Mo(110)", "note": "1s of C in CH3, bonded to 3 H, and to 3 Mo of the surface; its sort is unchecked against measurements", "r²SCAN": 284.24, "RPBE": 284.31, "PBEsol": 284.36}, {"member": "bare Rh(111)", "note": "1s of C in CH3, bonded to 3 H, and to 3 Rh of the surface; its sort is unchecked against measurements", "r²SCAN": 284.04, "RPBE": 284.12, "PBEsol": 284.16}, {"member": "bare Ru(0001)", "note": "1s of C in CH3, bonded to 3 H, and to 3 Ru of the surface; its sort is unchecked against measurements", "r²SCAN": 284.16, "RPBE": 284.24, "PBEsol": 284.29}, {"member": "bare W(110)", "note": "1s of C in CH3, bonded to 3 H, and to 3 W of the surface; its sort is unchecked against measurements", "r²SCAN": 284.48, "RPBE": 284.53, "PBEsol": 284.58}], "agreement": {"margin": 0.1, "all methods": {"on_each_member's_sign": {"agree": 7, "disagree": 0}, "on_each_pair's_order": {"agree": 20, "disagree": 0, "too_close_to_tell": 1}}, "RPBE against r²SCAN": {"on_each_member's_sign": {"agree": 7, "disagree": 0}, "on_each_pair's_order": {"agree": 20, "disagree": 0, "too_close_to_tell": 1}, "mean_difference": 0.0871, "mean_absolute_difference_as_percent_of_the_mean_size": 0.0, "mean_absolute_difference_in_changes_between_members_as_percent_of_their_mean_size": 4.6}, "PBEsol against r²SCAN": {"on_each_member's_sign": {"agree": 7, "disagree": 0}, "on_each_pair's_order": {"agree": 20, "disagree": 0, "too_close_to_tell": 1}, "mean_difference": 0.13, "mean_absolute_difference_as_percent_of_the_mean_size": 0.0, "mean_absolute_difference_in_changes_between_members_as_percent_of_their_mean_size": 3.7}}}, {"quantity": "shift from the substrate's own line, of a surface atom that the species has changed, in eV", "methods_and_checks": ["Plane-wave PAW DFT in VASP 6.6.1, as the difference of total energies with and without a core hole, corrected on a surface for the hole's periodic images. Each functional takes the same structure, which r²SCAN+rVV10 in our DFT code relaxed, mostly from a learned potential's proposal. Each element's binding energies are tied to one measured line, so the functionals' agreement on their size shows little, and it's their changes between members that test them. The runs have a frozen core, and on our test molecules r²SCAN's 2p shifts of Al, Si, P and S were on average 6 to 7% larger than all-electron PySCF's, by up to 0.6 eV, and some metals' were off by as large a share or more. A small shift whose initial- and final-state parts nearly cancel can be off by a larger one. A member with unlike atoms of an element gives the sort that its note names. Unless the quantity names an element, that atom can be of another element from one member to the next, as the one that binds comes first. Outside metals each face has its own zero, its vacuum level, so a change of binding energy between faces includes that of their potentials, and spectra wouldn't show it as it stands. Members can differ in their site and coverage, and their own records have the known errors."], "members": [{"member": "bare Co(0001)", "note": "2p3/2 of surface Co bonded to 9 Co, and to N of the species; its own record has a doubt; its sort is unchecked against measurements", "r²SCAN": 0.02, "RPBE": -0.04, "PBEsol": -0.04}, {"member": "bare Cu(111)", "note": "2p3/2 of surface Cu bonded to 9 Cu, and to N of the species; its sort is unchecked against measurements", "r²SCAN": -0.23, "RPBE": -0.21, "PBEsol": -0.2}, {"member": "bare Ir(111)", "note": "4f7/2 of surface Ir bonded to 9 Ir, and to N of the species; its sort is unchecked against measurements", "r²SCAN": -0.23, "RPBE": -0.22, "PBEsol": -0.22}, {"member": "bare Mo(110)", "note": "3d5/2 of surface Mo bonded to 10 Mo, and to N of the species; its sort is unchecked against measurements", "r²SCAN": -0.02, "RPBE": -0.06, "PBEsol": -0.06}, {"member": "bare Rh(111)", "note": "3d5/2 of surface Rh bonded to 9 Rh, and to N of the species; its sort is unchecked against measurements", "r²SCAN": -0.01, "RPBE": -0.04, "PBEsol": -0.05}, {"member": "bare Ru(0001)", "note": "3d5/2 of surface Ru bonded to 9 Ru, and to N of the species; its sort is unchecked against measurements", "r²SCAN": -0.1, "RPBE": -0.11, "PBEsol": -0.1}, {"member": "bare W(110)", "note": "4f7/2 of surface W bonded to 10 W, and to N of the species; its sort is unchecked against measurements", "r²SCAN": -0.04, "RPBE": -0.06, "PBEsol": -0.06}], "agreement": {"margin": 0.1, "all methods": {"on_each_member's_sign": {"agree": 2, "disagree": 0, "too_close_to_tell": 5}, "on_each_pair's_order": {"agree": 9, "disagree": 0, "too_close_to_tell": 12}}, "RPBE against r²SCAN": {"on_each_member's_sign": {"agree": 2, "disagree": 0, "too_close_to_tell": 5}, "on_each_pair's_order": {"agree": 9, "disagree": 0, "too_close_to_tell": 12}, "mean_difference": -0.0186, "mean_absolute_difference_as_percent_of_the_mean_size": null, "mean_absolute_difference_in_changes_between_members_as_percent_of_their_mean_size": 28.3}, "PBEsol against r²SCAN": {"on_each_member's_sign": {"agree": 2, "disagree": 0, "too_close_to_tell": 5}, "on_each_pair's_order": {"agree": 9, "disagree": 0, "too_close_to_tell": 12}, "mean_difference": -0.0171, "mean_absolute_difference_as_percent_of_the_mean_size": null, "mean_absolute_difference_in_changes_between_members_as_percent_of_their_mean_size": 32.3}}}]}